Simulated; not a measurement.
{"formula": "TlAlVF6", "space_group": "Imma", "property": "orbital make-up of the electronic states", "method": {"name": "r²SCAN+U (U = 1 eV on V), with Löwdin's projections of the states", "program": "our DFT code", "known_error": "In our tests on eleven compounds of Cr to Ni, VASP's U, which acts on other orbitals than our DFT code's, gave the d states 1 to 9 points more of the valence edge, in one made the lowest empty state another band's, and moved the d states' centre up by up to 0.4 eV and the anion's p down by up to 0.6 in the five where those were compared, while another choice of orbitals often changes a share by 10 to 60% of itself."}, "notes": ["Our DFT code projects the states on free atoms' orbitals, made orthogonal by Löwdin's method, and our own script averages over energy, so counts and shares are approximate.", "A shell's centre is the mean energy of the middle 80% of its filled states, over all its element's atoms, and its marks are the means around their 10% and 90% points. Its count includes its share of the bonds, so a formally empty shell has one too.", "What a shell has below the lowest energy that is counted, as in the 2s bands of N, O and F, is left out, so its count can be short.", "Energies are from the valence-band top, and states are counted down to −12 eV, or −17 for Tl 6s. A shell may have gaps between its marks, so its centre is a mean and needn't be a level. Weight in a distant band can pull a mark far out, and the centre too.", "The U lowers the filled states of the shell that it acts on and raises the empty ones, so these figures depend on its size.", "The shares of the highest filled and the lowest empty state are means over any states that are degenerate with them. Those within 0.3 eV can differ, since a flatter band nearby can outweigh that state.", "The rest of the states lies in shells that aren't named, such as most elements' outer s, or in no orbital, as between the atoms. Most metals' empty p shells aren't projected on, so their neighbours' counts and shares take in part of that weight.", "These states are calculated without spin–orbit coupling, which would split Tl 6p.", "The remaining notes are on the crystal's structure and ground state.", "In our tests on five chlorides and bromides, the gap in r²SCAN with a U was up to 1.5 eV too narrow. We have tested no fluoride, whose gap may be several eV too narrow.", "With spin–orbit coupling a gap in r²SCAN+U is usually too narrow, so it needn't be nearer the real one than the gap without.", "r²SCAN+U can choose the wrong magnetic order, or give one to a crystal that really has none."], "structure": {"cell": {"a": 7.106, "b": 7.177, "c": 10.053}, "sites": [["Tl", "4e", 0, 0.25, 0.6315], ["Al", "4c", 0.25, 0.25, 0.25], ["V", "4a", 0, 0, 0], ["F", "4e", 0, 0.25, 0.2847], ["F", "4e", 0, 0.25, 0.8976], ["F", "16j", 0.2206, 0.0726, 0.1263]], "relaxed_in": "r²SCAN+U (U = 1 eV on V)", "starting_structure": "a calculated one from the Alexandria database"}, "values": {"filled_shells": {"Tl 6s": {"electrons_per_atom": 1.9, "centre_eV": -5.6, "lower_mark_eV": -7.8, "upper_mark_eV": -4.5}, "Tl 6p": {"electrons_per_atom": 0.3, "centre_eV": -6.62, "lower_mark_eV": -7.9, "upper_mark_eV": -4.0}, "Al 3p": {"electrons_per_atom": 0.5, "centre_eV": -8.23, "lower_mark_eV": -9.7, "upper_mark_eV": -6.7}, "V 3d": {"electrons_per_atom": 3.4, "centre_eV": -0.72, "lower_mark_eV": -6.7, "upper_mark_eV": 0.0}, "F 2p": {"electrons_per_atom": 5.7, "centre_eV": -6.65, "lower_mark_eV": -8.6, "upper_mark_eV": -5.3}}, "shares_within_0.3_eV_of_the_valence_band_top_percent": {"V 3d": 92, "F 2p": 7, "Tl 6p": 1, "the rest": 1}, "shares_within_0.3_eV_of_the_conduction_band_bottom_percent": {"Tl 6p": 83, "F 2p": 5, "V 3d": 2, "Al 3p": 1, "Tl 6s": 1, "the rest": 9}, "shares_of_the_highest_filled_state_percent": {"V 3d": 92, "F 2p": 8}, "shares_of_the_lowest_empty_state_percent": {"Tl 6p": 83, "F 2p": 4, "Al 3p": 2, "V 3d": 1, "the rest": 10}}, "ground_state": {"method": "r²SCAN+U", "program": "our DFT code", "energy_above_hull_meV_per_atom": 0, "magnetic_order": "antiferromagnetic"}, "run_times": {"this_property": ["Our DFT code, r²SCAN+U single point with density of states (18 atoms, 5×5×5 k-mesh, 10×10×10 k-mesh for the density of states, spin-polarised): 3.1 min on 16 vCPUs (Intel Xeon)."]}}